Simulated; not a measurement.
{"material": "amorphous Si₀.₈In₀.₂O₁.₉ on 4H-SiC", "family": "amorphous insulators on GaN and silicon carbide", "design": {"channel": "4H-SiC", "host": "Si", "guest": "In", "share": 0.2, "nitrogen": 0}, "what": "one cell of amorphous Si₀.₈In₀.₂O₁.₉", "formula": "In8O76Si32", "method": "Quenched from the melt with the learned potential PET-MAD, which also gave the vibrations, and relaxed with its cell in r²SCAN (our DFT code). The gap with vibrations is from one snapshot, so its difference from the gap at rest is noisy. A gap is at Γ. It passes over one filled level for every 20 anions, and up to as many empty ones that are spread over fewer than ten atoms. The optical permittivity is from r²SCAN in VASP.", "check_against_measurements": {"summary": "Barriers for holes were compared with 18 photoemission values from three groups, mostly of simple oxides on GaN. A change of insulator within one group's values was 0.63 eV off, against 1.03 eV for predicting no change, but among the metal oxides alone it was hardly better than predicting no change. Barriers for electrons failed the same check (1.6 eV off, no better than no change), and oxynitrides, the interface's own dipole and the other properties are unchecked.", "properties": {"barrier for holes": {"bar": "missed, with an error in a change of 0.63 eV, where 0.5 was allowed and predicting no change gives 1.03", "least_change_taken_as_resolved": "0.65 eV"}}, "failed": {"barrier for electrons": "an error in a change of 1.63 eV, against a bar of 0.50 and 1.60 for predicting no change"}}, "known_limit": "Against 12 measured cases on GaN and SiC, ten of this method's conduction edges were within about 0.8 eV, as often high as low. MgO's was about 3 eV too low, and that of an oxide of Al and Ti 1.5 eV too high. So a change in the barrier for electrons between insulators was no better than predicting none.", "caveats": ["By our own rule, a cell is partly crystallised if its cations' strongest Bragg peak is over half a perfect crystal's. Glassy ones have 0.15 to 0.4 of it, and some lie between.", "The hybrid's gaps of these glasses can miss those of real films by about 2 eV either way. Silica's is 9.9 eV against a measured 8.9 (Afanas'ev and Stesmans, 2000), and MgO's barriers on GaN are 2.3 eV for holes and 0.1 for electrons, against a measured 1.2 and 2.8 (Supardan and colleagues, 2019)."], "quench_ps": 13.8, "partly_crystallised": false, "density_g_cm3": 2.902, "optical_permittivity_zz": 2.36, "gap_ev": {"r2scan": 3.594, "hse06": 4.735, "dielectric_dependent_pbe0": 7.299, "dielectric_dependent_pbe0_with_vibrations": 7.172}, "cations": {"In": {"anions_around": 4.625, "median_bond_angstrom": 2.096}, "Si": {"anions_around": 4.0, "median_bond_angstrom": 1.622}}, "largest_force_left_ev_angstrom": 0.052, "structure_from_learned_potential": {"lattice_angstrom": [[12.035, 0.0, 0.0], [0.0, 12.035, 0.0], [0.0, 0.0, 12.035]], "sites_fractional": [["O", 0.9086, 0.2162, 0.4486], ["Si", 0.9339, 0.3522, 0.2104], ["O", 0.13, 0.5261, 0.5597], ["Si", 0.28, 0.0999, 0.8648], ["Si", 0.0543, 0.9511, 0.2091], ["O", 0.6901, 0.5941, 0.3308], ["O", 0.8257, 0.3383, 0.2892], ["Si", 0.4901, 0.4938, 0.0598], ["In", 0.2805, 0.0919, 0.4741], ["O", 0.0044, 0.2724, 0.8919], ["O", 0.7052, 0.3018, 0.4741], ["O", 0.4657, 0.8992, 0.2044], ["O", 0.413, 0.6833, 0.8093], ["O", 0.5328, 0.5207, 0.1849], ["Si", 0.6983, 0.7962, 0.9654], ["O", 0.0222, 0.669, 0.4259], ["O", 0.5967, 0.7278, 0.203], ["Si", 0.6602, 0.0716, 0.2425], ["O", 0.678, 0.1177, 0.1176], ["O", 0.3214, 0.0219, 0.3261], ["O", 0.5356, 0.0805, 0.2965], ["Si", 0.4777, 0.6087, 0.5001], ["O", 0.6234, 0.7445, 0.8665], ["Si", 0.2851, 0.644, 0.8244], ["O", 0.0322, 0.0709, 0.281], ["O", 0.3965, 0.1068, 0.8037], ["Si", 0.7089, 0.6633, 0.4522], ["In", 0.5564, 0.1093, 0.7579], ["O", 0.2678, 0.3587, 0.6256], ["Si", 0.1802, 0.8795, 0.5801], ["O", 0.8963, 0.7171, 0.2504], ["In", 0.4239, 0.3259, 0.5779], ["Si", 0.2472, 0.467, 0.007], ["O", 0.0299, 0.8594, 0.8869], ["O", 0.5842, 0.5542, 0.7772], ["Si", 0.7241, 0.1439, 0.9923], ["O", 0.2044, 0.1827, 0.1953], ["O", 0.3655, 0.4462, 0.066], ["O", 0.5769, 0.263, 0.6592], ["O", 0.3134, 0.9116, 0.5794], ["Si", 0.1905, 0.4578, 0.6619], ["O", 0.6802, 0.9366, 0.2365], ["Si", 0.7958, 0.2471, 0.3861], ["O", 0.5314, 0.8904, 0.629], ["Si", 0.1109, 0.1908, 0.2907], ["O", 0.4111, 0.1627, 0.5432], ["Si", 0.0184, 0.7243, 0.3042], ["Si", 0.8583, 0.6767, 0.6392], ["O", 0.8247, 0.8083, 0.6581], ["O", 0.9271, 0.2882, 0.0941], ["O", 0.4724, 0.6271, 0.3642], ["O", 0.4718, 0.9019, 0.4238], ["Si", 0.7018, 0.403, 0.9938], ["Si", 0.4448, 0.9785, 0.313], ["O", 0.6949, 0.0307, 0.6805], ["O", 0.0686, 0.1288, 0.0349], ["O", 0.9581, 0.4869, 0.1956], ["O", 0.0414, 0.3024, 0.273], ["O", 0.7426, 0.1375, 0.3257], ["Si", 0.1498, 0.8722, 0.8242], ["O", 0.1453, 0.1841, 0.4194], ["O", 0.1124, 0.8956, 0.6957], ["O", 0.1525, 0.4818, 0.1005], ["O", 0.209, 0.3644, 0.9309], ["O", 0.7193, 0.4271, 0.6586], ["O", 0.6137, 0.8683, 0.0407], ["O", 0.7702, 0.7106, 0.0425], ["O", 0.1047, 0.6517, 0.2283], ["O", 0.9536, 0.9245, 0.1285], ["Si", 0.0817, 0.6498, 0.5438], ["Si", 0.7118, 0.5112, 0.7629], ["Si", 0.6974, 0.3045, 0.61], ["O", 0.7316, 0.276, 0.9786], ["O", 0.2607, 0.5828, 0.9409], ["O", 0.8585, 0.1146, 0.9787], ["O", 0.8035, 0.8661, 0.9168], ["O", 0.2861, 0.1173, 0.0006], ["O", 0.4382, 0.4887, 0.5339], ["In", 0.9337, 0.7927, 0.029], ["Si", 0.9614, 0.2002, 0.9976], ["Si", 0.531, 0.6466, 0.8597], ["Si", 0.5897, 0.8585, 0.1724], ["O", 0.2519, 0.5599, 0.7273], ["O", 0.8202, 0.629, 0.5191], ["O", 0.1015, 0.3955, 0.7452], ["O", 0.2254, 0.9749, 0.8594], ["O", 0.5664, 0.4023, 0.0008], ["O", 0.1311, 0.9792, 0.5032], ["O", 0.1722, 0.7504, 0.5479], ["O", 0.214, 0.7567, 0.827], ["O", 0.169, 0.9743, 0.1401], ["O", 0.6089, 0.623, 0.5325], ["O", 0.9939, 0.6334, 0.0395], ["Si", 0.126, 0.304, 0.8417], ["In", 0.899, 0.9063, 0.783], ["In", 0.9908, 0.071, 0.4625], ["Si", 0.4351, 0.8528, 0.5451], ["O", 0.9169, 0.0618, 0.7296], ["O", 0.5053, 0.6061, 0.9861], ["O", 0.6476, 0.0903, 0.8992], ["O", 0.747, 0.4613, 0.881], ["O", 0.4135, 0.7191, 0.5467], ["O", 0.192, 0.1891, 0.8109], ["O", 0.7046, 0.7946, 0.4335], ["Si", 0.5646, 0.6171, 0.2703], ["In", 0.8044, 0.599, 0.1732], ["O", 0.8376, 0.0199, 0.5332], ["O", 0.8005, 0.6096, 0.7386], ["In", 0.6924, 0.8958, 0.5667], ["Si", 0.8142, 0.0907, 0.6496], ["Si", 0.0568, 0.5666, 0.1359], ["Si", 0.1882, 0.0993, 0.0894], ["O", 0.7515, 0.4605, 0.1019], ["O", 0.9921, 0.67, 0.6441], ["O", 0.0621, 0.854, 0.3046], ["O", 0.7936, 0.2224, 0.6554]]}, "structure_after_r2scan": {"lattice_angstrom": [[12.035, -0.299, 0.27], [-0.299, 11.815, -0.032], [0.27, -0.032, 12.222]], "sites_fractional": [["O", 0.9113, 0.2202, 0.4479], ["Si", 0.9319, 0.3474, 0.2125], ["O", 0.1384, 0.5276, 0.5659], ["Si", 0.2804, 0.0949, 0.8626], ["Si", 0.0525, 0.9453, 0.2173], ["O", 0.6831, 0.6078, 0.3229], ["O", 0.8235, 0.3351, 0.2951], ["Si", 0.4867, 0.4908, 0.0618], ["In", 0.2784, 0.1151, 0.4702], ["O", 0.0087, 0.2669, 0.8971], ["O", 0.7083, 0.2927, 0.4863], ["O", 0.4534, 0.915, 0.1966], ["O", 0.421, 0.6886, 0.8112], ["O", 0.5266, 0.5204, 0.1844], ["Si", 0.6985, 0.7951, 0.9711], ["O", 0.038, 0.6454, 0.4165], ["O", 0.5647, 0.7354, 0.2143], ["Si", 0.6572, 0.0774, 0.2469], ["O", 0.68, 0.1347, 0.1274], ["O", 0.3141, 0.0305, 0.3292], ["O", 0.532, 0.0897, 0.3002], ["Si", 0.4823, 0.615, 0.5088], ["O", 0.6322, 0.7421, 0.8688], ["Si", 0.2927, 0.6396, 0.8162], ["O", 0.0327, 0.068, 0.2866], ["O", 0.3994, 0.1112, 0.8024], ["Si", 0.7173, 0.6832, 0.4368], ["In", 0.5631, 0.1013, 0.774], ["O", 0.2706, 0.3545, 0.6001], ["Si", 0.1807, 0.8866, 0.5768], ["O", 0.8937, 0.7011, 0.271], ["In", 0.4363, 0.3277, 0.5884], ["Si", 0.2463, 0.4657, 0.001], ["O", 0.0308, 0.8463, 0.8817], ["O", 0.5812, 0.5496, 0.779], ["Si", 0.7211, 0.1445, 0.9983], ["O", 0.2043, 0.1868, 0.1888], ["O", 0.3576, 0.4462, 0.066], ["O", 0.5797, 0.2523, 0.6711], ["O", 0.3139, 0.9182, 0.58], ["Si", 0.1996, 0.451, 0.6548], ["O", 0.6685, 0.941, 0.2307], ["Si", 0.7969, 0.2426, 0.3935], ["O", 0.5317, 0.9062, 0.6108], ["Si", 0.111, 0.1942, 0.2868], ["O", 0.419, 0.1708, 0.5302], ["Si", 0.0206, 0.7146, 0.3056], ["Si", 0.8555, 0.679, 0.6256], ["O", 0.8294, 0.8126, 0.649], ["O", 0.9219, 0.2821, 0.0981], ["O", 0.4668, 0.6035, 0.3759], ["O", 0.4594, 0.8985, 0.4111], ["Si", 0.6992, 0.4024, 0.9922], ["Si", 0.4353, 0.9862, 0.311], ["O", 0.7009, 0.0224, 0.6995], ["O", 0.0635, 0.1232, 0.0396], ["O", 0.9554, 0.484, 0.1955], ["O", 0.0404, 0.302, 0.2667], ["O", 0.7425, 0.1297, 0.335], ["Si", 0.1521, 0.861, 0.8161], ["O", 0.1446, 0.1965, 0.4127], ["O", 0.1116, 0.8925, 0.6946], ["O", 0.1421, 0.4814, 0.0856], ["O", 0.2161, 0.3588, 0.9244], ["O", 0.7205, 0.4254, 0.6636], ["O", 0.6069, 0.8632, 0.0413], ["O", 0.7628, 0.7141, 0.0533], ["O", 0.1033, 0.658, 0.2127], ["O", 0.9514, 0.9141, 0.1421], ["Si", 0.0859, 0.6455, 0.5367], ["Si", 0.7095, 0.5128, 0.7645], ["Si", 0.7015, 0.2983, 0.6196], ["O", 0.7322, 0.2765, 0.9647], ["O", 0.2636, 0.5826, 0.934], ["O", 0.8527, 0.1098, 0.9832], ["O", 0.809, 0.8658, 0.92], ["O", 0.2814, 0.116, 0.9953], ["O", 0.4644, 0.4959, 0.5661], ["In", 0.9321, 0.7965, 0.0262], ["Si", 0.9602, 0.1946, 0.0026], ["Si", 0.5329, 0.6453, 0.861], ["Si", 0.5736, 0.8636, 0.1707], ["O", 0.2718, 0.5459, 0.7237], ["O", 0.8171, 0.635, 0.5063], ["O", 0.1121, 0.3828, 0.7415], ["O", 0.2309, 0.9635, 0.8562], ["O", 0.563, 0.3968, 0.0062], ["O", 0.1332, 0.9919, 0.5105], ["O", 0.1695, 0.7579, 0.5355], ["O", 0.2144, 0.7451, 0.8066], ["O", 0.166, 0.9722, 0.1413], ["O", 0.6111, 0.6605, 0.5223], ["O", 0.9777, 0.6313, 0.0435], ["Si", 0.1311, 0.2957, 0.8402], ["In", 0.9053, 0.8992, 0.7789], ["In", 0.9945, 0.0787, 0.4673], ["Si", 0.4314, 0.8599, 0.5373], ["O", 0.9214, 0.064, 0.7402], ["O", 0.5042, 0.6029, 0.9856], ["O", 0.6386, 0.0802, 0.9177], ["O", 0.7426, 0.4731, 0.8833], ["O", 0.4094, 0.7222, 0.5478], ["O", 0.1923, 0.1785, 0.8089], ["O", 0.7324, 0.8173, 0.4224], ["Si", 0.5538, 0.6161, 0.2743], ["In", 0.806, 0.5955, 0.1716], ["O", 0.843, 0.0265, 0.5469], ["O", 0.7968, 0.6153, 0.7299], ["In", 0.6977, 0.9015, 0.5644], ["Si", 0.8197, 0.0909, 0.666], ["Si", 0.051, 0.5666, 0.1282], ["Si", 0.1837, 0.0986, 0.0877], ["O", 0.7496, 0.4545, 0.1005], ["O", 0.988, 0.6672, 0.6295], ["O", 0.0613, 0.8496, 0.3123], ["O", 0.798, 0.2239, 0.6669]]}, "run_times": ["r²SCAN and HSE06 on the channel's crystal in our DFT code (8 atoms): 8 s on 16 vCPUs (Intel Xeon).", "melt, quench and vibrations of the glass with PET-MAD, 6 runs (116 atoms): 4,463 to 4,695 s each on 4 vCPUs (AMD EPYC).", "r²SCAN relaxation of the glass in our DFT code, 6 runs (116 atoms): 132 to 743 s each on 16 vCPUs (AMD EPYC, Intel Xeon).", "levels of the glass in our DFT code, once with HSE06 and twice with dielectric-dependent PBE0, 6 runs (116 atoms): 223 to 407 s each on 16 vCPUs (AMD EPYC).", "melt and quench of the insulator on the channel with PET-MAD, 10 runs (296 atoms): 887 to 1,722 s each on 16 vCPUs (AMD EPYC, Intel Xeon).", "r²SCAN relaxation of the stack in our DFT code, 10 runs (392 atoms): 212 to 530 s each on 16 vCPUs (AMD EPYC, Intel Xeon)."]}